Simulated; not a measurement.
{"formula": "V8Zn2C3N3", "space_group": "P-3m1", "property": "magnetic ground state among collinear orders", "method": {"name": "r²SCAN", "program": "dft", "known_error": "On metals of V to Ni other than oxides and halides in our tests, it told rightly whether a magnet has a net moment or is an antiferromagnet in 82 of 96, made strong magnets' net moments 14% too large on average, and gave moments to 13 of 22 that have no magnetic order. Its competing phases and elements may have used any of our builds. Put on one zero, their energies agreed within 0.13 meV per atom in nine of ten, but about one magnetic run in fifty ended in another state."}, "notes": ["The moments are spins alone, and a site's is that within a sphere whose radius is about 0.4 of its atom's shortest bond.", "A label such as V1 counts that element's sites, in the structure's order.", "Plain r²SCAN's moments in the antiferromagnetic metals that we tested were about right where the measured ones are large, but 1 to 2 μB too high where those are about 2 μB or less. Plain r²SCAN also gives moments, small or large, to many metals that have no magnetic order."], "caution": "Some of these results are doubtful; see the notes after them.", "structure": {"cell": {"a": 2.918, "c": 22.502}, "sites": [["V", "2c", 0, 0, 0.1552], ["V", "2c", 0, 0, 0.3469], ["V", "2d", "1/3", "2/3", 0.0546], ["V", "2d", "1/3", "2/3", 0.4454], ["Zn", "2d", "1/3", "2/3", 0.251], ["C", "1a", 0, 0, 0], ["C", "2d", "1/3", "2/3", 0.8911], ["N", "1b", 0, 0, 0.5], ["N", "2d", "1/3", "2/3", 0.608]], "relaxed_in": "r²SCAN", "starting_structure": "a calculated one from the Open Quantum Materials Database"}, "values": {"magnetic_order": "antiferromagnetic", "kind_of_order_is_decided_in_this_method": true, "net_moment_μB_per_formula_unit": 0.0, "site_moments_μB": {"V1": [0.21, -0.21], "V2": [0.67, -0.67], "V4": [1.17, -1.17]}, "list_of_orders": [{"order": "spins opposed in all of the V2–V4 pairs at 2.71 Å, none of the V4–V4 pairs at 3.01 Å, all of the V2–V4 pairs at 3.97 Å and none of the V4–V4 pairs at 4.18 Å (0.6 to 0.8 μB on V)", "energy_meV_per_magnetic_atom": -18.1}, {"order": "spins opposed in all of the V2–V4 pairs at 2.71 Å, all of the V4–V4 pairs at 3.01 Å, all of the V2–V4 pairs at 3.97 Å and all of the V4–V4 pairs at 4.18 Å (0.7 μB on V)", "energy_meV_per_magnetic_atom": -18.1}, {"order": "spins opposed in 1/3 of the V2–V4 pairs at 2.71 Å, 2/3 of the V4–V4 pairs at 3.01 Å, all of the V2–V4 pairs at 3.97 Å and none of the V4–V4 pairs at 4.18 Å (0.3 to 0.8 μB on V)", "energy_meV_per_magnetic_atom": -15.6}, {"order": "the ground state's order (spins opposed in 1/3 of the V2–V4 pairs at 2.71 Å, 1/3 of the V4–V4 pairs at 3.01 Å, all of the V2–V4 pairs at 3.97 Å and all of the V4–V4 pairs at 4.18 Å)", "energy_meV_per_magnetic_atom": -15.2}, {"order": "no moments", "energy_meV_per_magnetic_atom": 0}]}, "ground_state": {"method": "r²SCAN", "program": "dft", "energy_above_hull_meV_per_atom": 75}, "notes_on_the_results": {"notes": ["By their coarse meshes of k-points, the list's energies can be several meV off.", "Spins are opposed in 1/3 of the V2–V4 pairs at 2.78 Å and in 2/3 of the V2–V2 pairs at 2.92 Å. The pairs that N bridges at over 140° are V–N–V at 4.03 Å (176°) and 4.17 Å (180°), all opposed.", "This is the lowest state found from 12 collinear starts. The list's distances and energies, per magnetic atom, are from rougher runs with fewer k-points, on the structure relaxed from parallel spins. With the two compared states relaxed and with the full k-points, this state lies 34 meV per magnetic atom below the state without moments. The order that is lowest in the list ends 11.6 meV per magnetic atom above this one. The atoms that count as magnetic here are half of the V.", "In its magnetic order, a distortion strains the crystal by up to 0.6% and shifts atoms by up to 0.04 Å, which is averaged out in the structure that is given. Before that averaging, V2 has 3 N (1 at 1.94 and 2 at 1.98 Å); V4 has 6 N (1 at 2.04, 3 at 2.08 and 2 at 2.09 Å)."]}}